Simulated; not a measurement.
{"formula": "Cd2SnGeP4", "space_group": "I-4", "property": "point defect", "of": {"defect": "interstitial H"}, "method": {"name": "HSE06 supercell at one k-point, with the atoms held where r²SCAN left them after a search in PBEsol, and corrected for its size", "program": "VASP 6.6.1, with our DFT code for the band gap and the permittivities, and pydefect 0.10.1 for the correction", "known_error": "Hydrogen's levels were 0.09 eV from measured ones on average in eight semiconductors."}, "notes": ["Charges from +1 to −1 were calculated, in a supercell of 48 atoms whose images lie 10.8 Å apart. There, at one mean-value k-point, away from Γ, VASP relaxed ten defect structures with PBEsol, and then, with r²SCAN, the best at each charge that the defect held. A relaxation stops, often at its first step in the second functional, once it is predicted to gain under 4 meV more in the first or 8 meV in the second, and that gain is counted. One that runs out of steps may have up to 50 meV left. The size correction (after Kumagai and Oba) uses a static permittivity of 13.4.", "VASP then ran HSE06 on three of the defect's structures and on the perfect cell, with the atoms held. Those are the states that were stable in r²SCAN or might become so, and the hybrid hasn't tested any other charge. The valence-band top is the perfect cell's highest level, moved by r²SCAN's step from its k-point to the true top, and the gap of 1.4 eV is HSE06's by our DFT code. These values leave out spin–orbit coupling, which hardly changes the ground state's gap.", "Only its likeliest places were calculated, so a lower one may have been missed. Only the nearest neighbours are listed, so longer bonds may be left out.", "A shallow level's depth isn't the hybrid's own, since the model takes its mass and permittivity from the study in r²SCAN."], "structure": {"cell": {"a": 5.845, "c": 11.227}, "sites": [["Cd", "2a", 0, 0, 0], ["Cd", "2c", 0, 0.5, 0.25], ["Sn", "2b", 0, 0, 0.5], ["Ge", "2d", 0, 0.5, 0.75], ["P", "8g", 0.2293, 0.2649, 0.6309]], "relaxed_in": "r²SCAN", "starting_structure": "a calculated one from the Open Quantum Materials Database"}, "values": {"host_band_gap_eV": 1.4, "stable_charges": [1, 0], "transition_levels": [{"charges": "+1/0", "above_valence_band_eV": 1.4, "below_conduction_band_eV": 0.0, "kind": "shallow donor"}]}, "ground_state": {"method": "r²SCAN", "program": "our DFT code", "energy_above_hull_meV_per_atom": 4, "magnetic_order": "none"}, "notes_on_the_results": {"notes": ["As the Fermi level rises through the gap, the defect's charge goes from +1 to 0. (+1/0) is shallow: no deeper state of its electron was found, and a hydrogen-like model with a calculated band mass of 0.11 free-electron masses binds it by under 0.01 eV. No negative state was found to be stable in the gap (though −1 misses by only 0.01 eV).", "Counting from the valence-band top, the study from r²SCAN's energies, in the same gap, has (+1/−1) at 1.31 eV.", "At a charge of +1, it has 1 P at 1.42 Å.", "The remaining notes are on the crystal's structure and ground state.", "At its size, the gap in r²SCAN is typically 20 to 40% too narrow, by our tests, and can be under half the real one."]}, "run_times": {"this_property": ["Our DFT code, r²SCAN single point (8 atoms, 4×4×4 k-mesh): 6 s on 4 vCPUs (Intel Xeon 6975P-C).", "Our DFT code, HSE06 single point with band energies (8 atoms, 75 k-points, bands at 3 k-points): 63 s on 16 vCPUs (AMD EPYC).", "Our DFT code, r²SCAN single point with band energies (8 atoms, 5×5×5 k-mesh, bands at 4 k-points): 11 s on 4 vCPUs (AMD EPYC).", "Our DFT code, r²SCAN DFPT Γ-point phonons, permittivity and Born charges with their ground state (8 atoms, 128 k-points, further k-points of its own for the field's response): 97 s on 16 vCPUs (AMD EPYC).", "pydefect, finite-size charge corrections, 12 runs: 2 to 3 s each on 4 vCPUs, summing to 28 s.", "Its runs, timed or not, include those on the perfect crystal, and the semilocal search for the defect's structures."]}}